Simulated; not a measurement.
{"formula": "Ti9O17", "space_group": "P-1", "property": "a calculation that gave no result", "of": {"calculation": "a slab", "settings": {"faces": 3, "most_electrons": 3000, "hybrid_electrons": 1200, "states": true, "thickness": 12, "hybrid": true}, "face": "(-1 1 1)", "cut": "1 of 2"}, "method": {"name": "a slab, for the crystal as relaxed in r²SCAN+U (U = 1.4 eV on Ti)", "program": "dft"}, "notes": ["The remaining notes are on the crystal's structure and ground state.", "r²SCAN+U can choose the wrong magnetic order, or give one to a crystal that really has none.", "A U can give moments to a compound with one d electron that really has none, as it does the metal SrVO₃, and VO₂, whose ions really pair."], "structure": {"cell": {"a": 5.552, "b": 7.138, "c": 14.78, "alpha": 96.51, "beta": 90.69, "gamma": 108.36}, "sites": [["Ti", "1a", 0, 0, 0], ["Ti", "1c", 0, 0.5, 0], ["Ti", "2i", 0.1576, 0.399, 0.7749], ["Ti", "2i", 0.1652, 0.9017, 0.7738], ["Ti", "2i", 0.252, 0.4093, 0.3385], ["Ti", "2i", 0.2609, 0.9103, 0.3436], ["Ti", "2i", 0.2964, 0.3107, 0.5418], ["Ti", "2i", 0.3032, 0.8104, 0.5451], ["Ti", "2i", 0.4192, 0.8027, 0.1174], ["Ti", "2i", 0.4274, 0.3, 0.1101], ["O", "2i", 0.0384, 0.8224, 0.4543], ["O", "2i", 0.0416, 0.1144, 0.7281], ["O", "2i", 0.0503, 0.6304, 0.1252], ["O", "2i", 0.0944, 0.7578, 0.6432], ["O", "2i", 0.1294, 0.2881, 0.0368], ["O", "2i", 0.1412, 0.6156, 0.3065], ["O", "2i", 0.1985, 0.2629, 0.2241], ["O", "2i", 0.2111, 0.0278, 0.8933], ["O", "2i", 0.2851, 0.686, 0.8049], ["O", "2i", 0.2948, 0.0157, 0.0788], ["O", "2i", 0.2924, 0.5317, 0.4772], ["O", "2i", 0.3481, 0.1882, 0.4051], ["O", "2i", 0.351, 0.6625, 0.987], ["O", "2i", 0.384, 0.449, 0.658], ["O", "2i", 0.4663, 0.1131, 0.5694], ["O", "2i", 0.4576, 0.413, 0.8439], ["O", "2i", 0.4885, 0.9487, 0.2495]], "relaxed_in": "r²SCAN+U (U = 1.4 eV on Ti)", "starting_structure": "a measured one from the Crystallography Open Database"}, "ground_state": {"method": "r²SCAN+U", "program": "dft", "energy_above_hull_meV_per_atom": 5, "magnetic_order": "antiferromagnetic"}, "notes_on_the_results": {"notes": ["The slab of (-1 1 1) gave no values. A run needed more time or memory than it was given."]}, "run_times": {"this_calculation": ["The learned potential PET-OMat, first guess at the structure, which DFT may not use (52 atoms): 18 s on 4 vCPUs (AMD EPYC).", "The learned potential PET-OMat, screening and relaxations of candidate slabs, 5 runs: from 7 s (at most 96 atoms) to 12 min (at most 200 atoms, 11 faces) on 16 vCPUs, summing to 18 min.", "r²SCAN+U single point, with its SCF unconverged, 3 runs (spin-polarised, cell with vacuum): from 2.5 h (156 atoms, 12 k-points) to 6.0 h (260 atoms, 8 k-points) on 32 vCPUs, summing to 12 h.", "r²SCAN+U single point, out of memory, 3 runs (spin-polarised, cell with vacuum): from 21 s to 97 s (both of those: 260 atoms, 8 k-points) on 32 vCPUs, summing to 2.6 min.", "r²SCAN+U single point, unfinished (260 atoms, 8 k-points, spin-polarised, cell with vacuum): 51 min on 32 vCPUs (AMD EPYC).", "r²SCAN+U single point, 10 runs (spin-polarised): from 39 s (52 atoms, 9 k-points, cell with vacuum) to 9.7 min (104 atoms, 24 k-points, cell with vacuum) on 16 vCPUs (AMD EPYC), summing to 43 min.", "r²SCAN+U single point, 2 runs (156 atoms, spin-polarised, cell with vacuum): 18 min (12 k-points) and 2.6 h (30 k-points) on 32 vCPUs.", "r²SCAN+U relaxation in a fixed cell, 5 runs (spin-polarised): from 6.2 min (52 atoms, 16 k-points, cell with vacuum, 8 steps) to 9.3 min (52 atoms, 16 k-points, cell with vacuum, 14 steps) on 16 vCPUs (AMD EPYC), summing to 39 min.", "r²SCAN+U single point with band energies, 3 runs (spin-polarised): from 35 s (52 atoms, 18 k-points, bands at 1 k-point) to 7.8 min (104 atoms, 24 k-points, bands at 29 k-points, cell with vacuum) on 16 vCPUs (AMD EPYC), summing to 9.4 min.", "HSE06 single point with band energies (52 atoms, 18 k-points, bands at 5 k-points, spin-polarised): 3.6 min on 32 vCPUs (AMD EPYC).", "HSE06 single point (52 atoms, 9 k-points, spin-polarised, cell with vacuum): 42 min on 16 vCPUs (AMD EPYC).", "Together these used 560 vCPU-hours."]}}